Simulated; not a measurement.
{"formula": "NaLaCdCl6", "space_group": "P-31c", "property": "orbital make-up of the electronic states", "method": {"name": "r²SCAN+rVV10, with Löwdin's projections of the states", "program": "our DFT code", "known_error": "In our tests on 61 crystals, our DFT code and VASP agreed within 0.05 eV on a centre and 1 point on a share nine times in ten, but another choice of orbitals often changes a share by 10 to 60% of itself, and typically moves a centre by 0.1 eV, or by 0.3 for an early metal's d and 0.7 for a metal's p."}, "notes": ["Our DFT code projects the states on free atoms' orbitals, made orthogonal by Löwdin's method, and our own script averages over energy, so counts and shares are approximate.", "A shell's centre is the mean energy of the middle 80% of its filled states, over all its element's atoms, and its marks are the means around their 10% and 90% points. Its count includes its share of the bonds, so a formally empty shell has one too.", "In our tests against measurement (in arXiv:1505.05245 and arXiv:2007.11150), r²SCAN put the d states of Zn and Cd 1.6 to 3.2 eV too high.", "The shares of the highest filled and the lowest empty state are means over any states that are degenerate with them. Those within 0.3 eV can differ, since a flatter band nearby can outweigh that state.", "The rest of the states lies in shells that aren't named, such as most elements' outer s, or in no orbital, as between the atoms. At the lowest empty state it is so large that the named shells are a poor description. Most metals' empty p shells aren't projected on, so their neighbours' counts and shares take in part of that weight.", "The d shell of La is wide enough to take in part of the neighbours' states, so its weight in the filled states can be too high.", "The f shell of La is empty in the free atom, so its count is mixed in from other states, and its weight in the filled states depends much on the projection.", "r²SCAN puts the empty f levels of La too low, so their share of the lowest empty states can be too high.", "The remaining notes are on the crystal's structure and ground state.", "The gap of a halide in r²SCAN+rVV10 is typically 25 to 35% too narrow, by our tests."], "structure": {"cell": {"a": 6.889, "c": 12.048}, "sites": [["Na", "2b", 0, 0, 0], ["La", "2c", "1/3", "2/3", 0.25], ["Cd", "2d", "2/3", "1/3", 0.25], ["Cl", "12i", 0.0185, 0.353, 0.6253]], "relaxed_in": "r²SCAN+rVV10", "starting_structure": "a calculated one from the Alexandria database"}, "values": {"filled_shells": {"La 5d": {"electrons_per_atom": 1.5, "centre_eV": null, "lower_mark_eV": null, "upper_mark_eV": -0.7}, "La 4f": {"electrons_per_atom": 0.2, "centre_eV": -0.7, "lower_mark_eV": -1.6, "upper_mark_eV": -0.2}, "Cd 4d": {"electrons_per_atom": 10.0, "centre_eV": -6.23, "lower_mark_eV": -6.3, "upper_mark_eV": -5.8}, "Cl 3p": {"electrons_per_atom": 5.6, "centre_eV": -1.03, "lower_mark_eV": -2.3, "upper_mark_eV": -0.2}}, "shares_within_0.3_eV_of_the_valence_band_top_percent": {"Cl 3p": 95, "Cd 4d": 3, "La 5d": 1, "La 4f": 1, "the rest": 1}, "shares_within_0.3_eV_of_the_conduction_band_bottom_percent": {"La 4f": 93, "La 5d": 2, "Cl 3p": 1, "the rest": 4}, "shares_of_the_highest_filled_state_percent": {"Cl 3p": 98, "La 4f": 1}, "shares_of_the_lowest_empty_state_percent": {"La 4f": 15, "La 5d": 9, "Cl 3p": 7, "the rest": 70}}, "ground_state": {"method": "r²SCAN+rVV10", "program": "our DFT code", "energy_above_hull_meV_per_atom": 74, "magnetic_order": "none"}, "notes_on_the_results": {"notes": ["Part of La 5d lies far down, among the s bands, which pull its lower mark down to −13.4 eV, and can pull its centre too, which comes out at −3.33 eV, so neither is given as a value.", "Energies are from the valence-band top, and states are counted down to −12 eV, or −17 for La 5d, Cd 4d and Cl 3p. A shell may have gaps between its marks, so its centre is a mean and needn't be a level. Weight in a distant band can pull a mark far out, and the centre too."]}, "run_times": {"this_property": ["Our DFT code, r²SCAN+rVV10 single point with density of states (18 atoms, 75 k-points, 500-point k-mesh for the density of states): 37 s on 16 vCPUs (Intel Xeon)."]}}